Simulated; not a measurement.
{"formula": "BaAgCu2F8", "space_group": "I-4", "property": "plasma frequency and Fermi velocity", "method": {"name": "r²SCAN+U (U = 3 eV on Cu)", "program": "The DFT code and BoltzTraP2 26.3.1", "known_error": "In our tests on 28 metals, its plasma frequencies missed the measured ones by 13% in the median and were mostly too high, most of all in the magnets Fe and FeSn, at 1.7 and 2.6 times the measured."}, "notes": ["BoltzTraP2 interpolated the bands from 4064 irreducible k-points. The sums over the Fermi surface are at 300 K, without spin–orbit coupling. The plasma frequency is Drude's, unscreened. All electrons are taken to have one mean free path λ, which isn't calculated. Correlations that make electrons heavier are left out.", "These figures depend on the U, and this method can leave a real Mott insulator metallic.", "These are the figures of the magnetic order that is given, and can change much with that order.", "The remaining notes are on the crystal's structure and ground state.", "r²SCAN+U can choose the wrong magnetic order, or give one to a crystal that really has none."], "caution": "Some of these results are doubtful; see the notes after them.", "structure": {"cell": {"a": 5.724, "c": 9.81}, "sites": [["Ag", "2a", 0, 0, 0], ["Ba", "2c", 0, 0.5, 0.25], ["Cu", "2b", 0, 0, 0.5], ["Cu", "2d", 0, 0.5, 0.75], ["F", "8g", 0.0731, 0.1925, 0.7602], ["F", "8g", 0.1598, 0.7095, 0.4867]], "relaxed_in": "r²SCAN+U (U = 3 eV on Cu)", "starting_structure": "a calculated one from the Alexandria database"}, "values": {"plasma_frequency_eV": 0.95, "rms_fermi_velocity_1e5_m_per_s": 1.14, "resistivity_times_mean_free_path_1e-16_ohm_m2": 70.3, "lowest_plasma_frequency_eV": 0.14, "highest_plasma_frequency_eV": 1.16, "resistivity_times_mean_free_path_along_best_axis_1e-16_ohm_m2": 47.3, "resistivity_times_mean_free_path_along_worst_axis_1e-16_ohm_m2": null, "spin_polarisation_of_current_percent": 100}, "ground_state": {"method": "r²SCAN+U", "program": "dft", "energy_above_hull_meV_per_atom": 125, "magnetic_order": "ferrimagnetic", "kind_of_order_is_decided_in_this_method": false}, "notes_on_the_results": {"notes": ["The plasma frequency is 1.16 eV in the ab plane and 0.14 along c, with a root mean square of 0.95.", "The resistivity times λ is 47.3 × 10⁻¹⁶ Ω m² in the ab plane and 2400 along c, with a harmonic mean of 70.3. A product of over 999 isn't given as a value, since it is only rough, and the k-mesh's noise can make it far too low.", "The mean plasma frequency is 0.95 eV for the majority spin and 0.00 eV for the minority spin, which add in squares. In these sums the two spins have 0.35 and 0.00 states per eV and atom. With one relaxation time, the current's spin polarisation is 100%, in favour of the majority spin.", "A plasma frequency under 0.2 eV may be mostly the k-mesh's noise.", "The remaining notes are on the crystal's structure and ground state.", "The magnetic order is undecided, since the lowest states are too close to rank with confidence.", "The crystal comes out as a metal with its U, which suits insulators: a U favours moments, and an order of charges or orbitals that would open a gap can be missed."]}, "run_times": {"this_property": ["r²SCAN+U single point with band energies, 17 runs (12 atoms, 576 k-points, spin-polarised): from 34 s (bands at 67 k-points) to 1.9 min (bands at 493 k-points) on 16 vCPUs (AMD EPYC), summing to 17 min.", "BoltzTraP2, band interpolation and Boltzmann transport, 4 runs (12 atoms, 3 bands): from 2 s (67 irreducible k-points) to 9 s (1,478 irreducible k-points) on 4 vCPUs (AMD EPYC), summing to 19 s.", "BoltzTraP2, band interpolation and Boltzmann transport (12 atoms, 3 bands, 4,064 irreducible k-points): 53 s on 32 vCPUs (Intel Xeon).", "Together these used 5.1 vCPU-hours."]}}